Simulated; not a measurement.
{"formula": "K2HgBr2Cl2", "space_group": "Pbam", "property": "spin–orbit splittings at the band edges", "method": {"name": "r²SCAN with spin–orbit coupling", "program": "dft", "known_error": "In our tests on 11 semiconductors with no atom heavier than tellurium, r²SCAN's split-off energies were typically 5% under the measured ones (in Carrier and Wei, arXiv:cond-mat/0403409), while its gaps are usually too narrow, and its spin splittings have had only one test against measurement (Sakano et al., arXiv:1205.3005)."}, "notes": ["The bands, and so the gap, were made self-consistent with spin–orbit coupling, with no atom moved.", "The crystal has an inversion, which with time reversal keeps every level twofold, so no band's spins are split.", "The remaining notes are on the crystal's structure and ground state.", "The gap of a halide in r²SCAN+rVV10 is typically 25 to 35% too narrow, by our tests."], "structure": {"cell": {"a": 7.89, "b": 12.45, "c": 4.296}, "sites": [["K", "4g", 0.0985, 0.3119, 0], ["Hg", "2b", 0, 0, 0.5], ["Br", "4g", 0.2346, 0.055, 0], ["Cl", "4h", 0.1165, 0.8069, 0.5]], "relaxed_in": "r²SCAN+rVV10", "starting_structure": "a calculated one, made by putting other elements into a structure from the Materials Project or the Crystallography Open Database and relaxing it with the learned potential PET-OMat"}, "values": {"r²SCAN_gap_without_the_coupling_eV": 2.6, "r²SCAN_gap_with_the_coupling_eV": 2.53, "valence_top_at": "Γ", "conduction_bottom_at": "Γ", "valence_split_off_energy_eV": 0.12, "valence_spin_splitting_meV": 0, "valence_spin_splitting_coefficient_α_eV_Å": 0, "conduction_spin_splitting_meV": 0, "conduction_spin_splitting_coefficient_α_eV_Å": 0}, "ground_state": {"method": "r²SCAN+rVV10", "program": "dft", "energy_above_hull_meV_per_atom": 2, "magnetic_order": "none"}, "notes_on_the_results": {"notes": ["Without the coupling, the valence edge at Γ has three levels within 80 meV. With it, the second pair of levels there lies 29 meV lower than the first, and the third 154 meV lower. That fits one threefold level which the crystal field has split, with a split-off energy of 120 meV, though the levels' orbitals weren't examined.", "Without the coupling, the conduction edge isn't a threefold level that lies clear of the other bands, so it gets no split-off energy."]}, "run_times": {"this_property": ["r²SCAN single point, 2 runs (14 atoms): 23 s (30 k-points) and 45 s (135 k-points) on 4 vCPUs (Intel Xeon).", "r²SCAN single point with band energies (14 atoms, 30 k-points, bands at 48 k-points): 16 s on 16 vCPUs (Intel Xeon).", "r²SCAN single point with band energies (14 atoms, 30 k-points, bands at 16 k-points): 18 s on 4 vCPUs (Intel Xeon).", "r²SCAN+SOC single point with band energies (14 atoms, 30 k-points, with a search for the band edges over many further k-points): 22 s on 16 vCPUs (Intel Xeon).", "Together these used 16 vCPU-minutes."]}}